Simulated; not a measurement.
{"formula": "CaMgSi2O6", "space_group": "C2/c", "property": "the elastic constants, and the bulk, shear and Young's moduli", "method": {"name": "small strains, starting from the crystal as relaxed in revTPSS", "program": "VASP 6.6.1", "run_in": "revTPSS", "as_run": ["VASP strained the relaxed crystal, in revTPSS."], "by_quantity": ["bulk modulus: revTPSS, Hill's mean"], "in_general": "The cell is strained slightly along each independent direction, its atoms are relaxed, and the elastic constants are read from the stresses, in the ground state's own method and magnetic order. The moduli are Hill's means for a dense polycrystal at 0 K. They say how a perfect crystal gives at first, and nothing of when it yields or breaks. Our DFT code, VASP or ABINIT gives the forces and stresses, and our own scripts fit the constants to them. Outside our DFT code they also relax the atoms, and they correct VASP's stress for its cutoff."}, "notes": ["VASP strained the relaxed crystal, in revTPSS."], "structure": {"cell": {"a": 9.798, "b": 8.931, "c": 5.273, "beta": 105.9}, "sites": [["Ca", "4e", 0, 0.198, 0.25], ["Mg", "4e", 0, 0.5911, 0.25], ["Si", "8f", 0.214, 0.0941, 0.7699], ["O", "8f", 0.1149, 0.4119, 0.1425], ["O", "8f", 0.1384, 0.2515, 0.6784], ["O", "8f", 0.1489, 0.0185, 0.0045]], "relaxed_in": "revTPSS", "starting_structure": "a measured one from the Crystallography Open Database"}, "values": {"bulk_modulus_in_GPa": 108, "shear_modulus_in_GPa": 69, "Young's_modulus_in_GPa": 171}, "notes_on_the_results": {"notes": ["Elastic constants in GPa (atoms relaxed under strains of about 1%, x along a and y in the plane of a and b): C₁₁ = 203, C₁₂ = 71.4, C₁₃ = 56.9, C₂₂ = 170, C₂₃ = 58.6, C₃₃ = 260, C₄₄ = 76.9, C₅₅ = 55.7, C₆₆ = 72.6, C₁₅ = 18.7, C₂₅ = 11.7, C₃₅ = 21.0, C₄₆ = 5.3.", "A polycrystal, by Hill's mean: bulk modulus 108 GPa, shear modulus 68.9 GPa, Young's modulus 171 GPa, Poisson's ratio 0.24."]}, "run_times": {"this_calculation": ["The learned potential PET-OMat, finite-difference Hessian to precondition DFT's relaxation, 9 runs (20 atoms): 8 to 11 s each on 4 vCPUs (Intel Xeon), summing to 88 s.", "VASP, revTPSS relaxation in a fixed cell for the elastic constants, 9 runs (20 atoms, 90 k-points): from 3.6 min (2 steps) to 10 min (4 steps) on 16 vCPUs, summing to 57 min.", "Together these used 15 vCPU-hours."]}}